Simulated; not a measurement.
{"formula": "Sc4CoPd2Zn", "space_group": "R-3m", "property": "magnetic moments under pressure", "method": {"name": "r²SCAN, from cells of slightly less and more volume with the shape and atoms relaxed, at 0 K", "program": "dft", "known_error": "In our tests of r²SCAN on three strongly magnetic metals, the net moment's fall with pressure was within 12% of the measured one in two of them, but three times too small in YFe₂, and in 29 crystals whose d ln m/d ln V was 1 or more, another meta-GGA found no magnetic order in half, and typically differed by a factor of two in the rest."}, "notes": ["The remaining notes are on the crystal's structure and ground state.", "r²SCAN puts the magnetic metals Cr, Fe and Co too low in energy beside many of their compounds, so one that has been made can seem unstable, most of all where that element is among its competing phases.", "A non-collinear magnetic order, of which none was calculated, may be lower.", "r²SCAN can give a metal moments that are too large, or that the real one lacks, and can choose the wrong order."], "values": {"log_moment_slope_with_log_volume": 1.2, "hydrostatic_bulk_modulus_GPa": 104}, "structure": {"cell": {"a": 4.627, "c": 22.707}, "sites": [["Sc", "6c", 0, 0, 0.1211], ["Sc", "6c", 0, 0, 0.3716], ["Co", "3a", 0, 0, 0], ["Pd", "6c", 0, 0, 0.2489], ["Zn", "3b", 0, 0, 0.5]], "relaxed_in": "r²SCAN", "starting_structure": "a calculated one from the Alexandria database"}, "ground_state": {"method": "r²SCAN", "program": "dft", "energy_above_hull_meV_per_atom": 38, "magnetic_order": "antiferromagnetic"}, "notes_on_the_results": {"notes": ["With 2% less and more volume (steps of 0.02 in ln V), and the shape and atoms relaxed, in the same magnetic order, the pressure changes by +2.18 and −2.00 GPa, which is a bulk modulus of 104 GPa. Each 1% of volume changes a by 0.33% and c by 0.34%.", "The integral of the spin density's size, which is 0.30 μB per atom, changes by −2.49% when squeezed and by +2.30% when stretched, so d ln m/d ln V is 1.20."]}, "run_times": {"this_property": ["r²SCAN relaxation in a fixed cell, 7 runs (16 atoms, 324 k-points, spin-polarised): from 20 s (1 step) to 70 s (3 steps) on 16 vCPUs, summing to 5.4 min."]}}